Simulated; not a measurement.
{"formula": "EuIr2P2", "space_group": "P3_221", "property": "altermagnetism and spin splitting", "method": {"name": "r²SCAN", "program": "dft", "known_error": "Its classing of a given order agreed with a second analysis for all 137 antiferromagnets in our tests, so it is as sure as the calculated order and structure."}, "notes": ["These values belong to the calculated collinear order, which may well not be the real one, and another order would have others.", "The values leave out spin–orbit coupling.", "The remaining notes are on the crystal's structure and ground state.", "r²SCAN can make the volume of a compound of divalent Eu 5% too small.", "r²SCAN puts europium's filled 4f states too high, so the real gap may be much wider than r²SCAN's.", "The ground state's band edges weren't searched for again with spin–orbit coupling, so its gap with that may be too wide. The ground state's two gaps alone don't show whether spin–orbit coupling has inverted the bands.", "With spin–orbit coupling a gap in r²SCAN is usually too narrow, unless the bands are inverted, so it needn't be nearer the real one than the gap without.", "r²SCAN can choose the wrong magnetic order, or give one to a crystal that really has none."], "structure": {"cell": {"a": 6.679, "c": 7.08}, "sites": [["Eu", "3a", 0.3964, 0, "2/3"], ["Ir", "3a", 0.8687, 0, "2/3"], ["Ir", "3b", 0.4882, 0, "1/6"], ["P", "6c", 0.1194, 0.7797, 0.0433]], "relaxed_in": "r²SCAN", "starting_structure": "a calculated one from the Materials Project"}, "values": {"is_altermagnet": false, "largest_spin_moment_within_a_sphere_μB": 6.75}, "ground_state": {"method": "r²SCAN", "program": "dft", "energy_above_hull_meV_per_atom": 0, "magnetic_order": "antiferromagnetic"}, "notes_on_the_results": {"notes": ["In the calculated order, spins are opposed in 1/3 of the Eu–Eu pairs at 4.26 Å and in all at 5.16 Å. The real crystal's pattern can be another.", "It isn't an altermagnet, since a translation takes one spin's atoms to the other's, which makes the two spins' bands the same at every k-point. None of the orders that were searched is one."]}}